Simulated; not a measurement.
{"formula": "Li2PbGeS4", "space_group": "I-42m", "property": "the gap in a hybrid made for molecules, with unscreened exchange at long range", "method": {"name": "a long-range corrected hybrid, starting from the crystal as relaxed in r²SCAN", "program": "dft", "settings": {"hybrid": "CAM-B3LYP"}, "run_in": "CAM-B3LYP", "as_run": ["The DFT code calculated the crystal as relaxed in r²SCAN, with no atom moved, in CAM-B3LYP, which has 19% exact exchange at short range and 65% at long range, with parameters fitted to molecules."], "in_general": "CAM-B3LYP (Yanai et al., 2004) and LC-ωPBE (Vydrov and Scuseria, 2006) lack a crystal's screening. Spin–orbit coupling and zero-point motion are left out. Allowing for those, in our tests CAM-B3LYP's gaps were 1 to 3 eV too wide in semiconductors and main-group oxides, and LC-ωPBE's 4 to 5, reaching 5 and 7 with partly filled d shells. CAM-B3LYP was within about 1 eV in alkali halides and alkaline-earth fluorides. The DFT code gives the levels and the moments. Our own scripts find the band edges, taking levels between the k-mesh's points from a like hybrid of shorter range.", "caveats": ["Spin–orbit coupling, which is left out, may narrow this gap. In our tests on 186 insulators with lead, pooled over methods from PBE and r²SCAN to hybrids and G₀W₀, it took 0.3 eV off the gap in the median, and up to 1.4."]}, "notes": ["The DFT code calculated the crystal as relaxed in r²SCAN, with no atom moved, in CAM-B3LYP, which has 19% exact exchange at short range and 65% at long range, with parameters fitted to molecules."], "structure": {"cell": {"a": 6.523, "c": 7.871}, "sites": [["Li", "4d", 0, 0.5, 0.25], ["Pb", "2a", 0, 0, 0], ["Ge", "2b", 0, 0, 0.5], ["S", "8i", 0.197, 0.197, 0.3388]], "relaxed_in": "r²SCAN", "starting_structure": "a measured one from the Crystallography Open Database"}, "values": {"band_gap_by_CAM-B3LYP_in_eV": 5.64}, "notes_on_the_results": {"notes": ["Band gap (CAM-B3LYP): 5.64 eV, indirect, from the zone-boundary point k = (0.5, 0, 0.5) to a point near k = (0.73, 0, 0.09). The least direct gap is 5.68 eV, at a point near k = (0.69, 0, 0.17). Spin–orbit coupling, which is left out, may narrow this gap. In our tests on 186 insulators with lead, pooled over methods from PBE and r²SCAN to hybrids and G₀W₀, it took 0.3 eV off the gap in the median, and up to 1.4. r²SCAN's own gap is 2.64 eV, from the zone-boundary point k = (0.5, 0, 0.5) to a point near k = (0.29, 0.29, 0.57), and its least direct gap is 2.69 eV. Here k is in the reciprocal axes of the conventional cell."]}, "run_times": {"this_calculation": ["CAM-B3LYP single point (8 atoms, 75 k-points): 15 s on 16 vCPUs (AMD EPYC).", "The DFT code, double-range-separated hybrid single point with band energies (8 atoms, 75 k-points, bands at 9 k-points): 50 s on 16 vCPUs (Intel Xeon).", "Together these used 17 vCPU-minutes."]}}